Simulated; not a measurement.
{"formula": "SrSbAs", "space_group": "Pm", "property": "Bader charges", "method": {"name": "r²SCAN+rVV10, with Bader's analysis of the density", "program": "our DFT code", "known_error": "In our tests on over 100 crystals, our DFT code's and VASP's mean charges of an element differed by 0.01 e in the median, and by about 0.3 e at most, in perchlorates, where our DFT code's match a calculation with all the electrons."}, "notes": ["Sites are numbered by element in the order of the structure's list, and are given only where an element's atoms differ by 0.05 e or more.", "A Bader charge is not an oxidation state: in a salt it's usually smaller, and in an alloy it also counts how the atoms share the space.", "Our own script averages the atoms' charges, and gives any maximum of the density on a bond between two like atoms of a non-metal or metalloid to those atoms.", "Electrons between the atoms, as in an electride, count as an atom's unless the density has a maximum there.", "The values leave out spin–orbit coupling."], "caution": "The crystal's structure or ground state is in some doubt; see the notes after the results.", "structure": {"cell": {"a": 4.785, "b": 4.055, "c": 9.024, "beta": 99.79}, "sites": [["Sr", "1a", 0, 0, 0], ["Sr", "1b", 0.1974, 0.5, 0.4399], ["Sb", "1a", 0.4297, 0, 0.7403], ["Sb", "1b", 0.5484, 0.5, 0.1302], ["As", "1a", 0.6671, 0, 0.3335], ["As", "1b", 0.7819, 0.5, 0.7015]], "relaxed_in": "r²SCAN+rVV10", "starting_structure": "a calculated one from the Alexandria database"}, "values": {"mean_charges_e": {"Sr": 1.39, "Sb": -0.49, "As": -0.89}, "charges_of_unlike_sites_e": {"Sb1": -0.38, "Sb2": -0.61, "As1": -0.96, "As2": -0.83}, "mean_basin_volumes_Å3": {"Sr": 19.7, "Sb": 34.9, "As": 31.6}}, "ground_state": {"method": "r²SCAN+rVV10", "program": "our DFT code", "energy_above_hull_meV_per_atom": 37, "magnetic_order": "none"}, "notes_on_the_results": {"notes": ["The remaining notes are on the crystal's structure and ground state.", "The crystal lies 37 meV per atom above another structure of this formula, one from Alexandria in space group P2_1/m.", "The ground state's bands, in r²SCAN+rVV10, touch or overlap only slightly, and that functional can close a real gap."]}, "run_times": {"this_property": ["Our DFT code, r²SCAN+rVV10 single point with Bader charges (6 atoms, 224 k-points): 39 s on 4 vCPUs (Intel Xeon)."]}}